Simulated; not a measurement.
{"formula": "C10H12Cl2O4", "space_group": "P2_1/c", "property": "refractive index and optical absorption", "method": {"name": "r²SCAN+rVV10 by independent particles, moved to HSE06's gap, without excitons, local fields, phonons or spin–orbit coupling", "program": "dft", "known_error": "In our tests on three crystals of molecules or rare-gas atoms the refractive index was 6 to 9% too high, partly because their relaxed cells are denser than the measured ones."}, "notes": ["Local fields, which are strong in a molecule or a molecular ion, would lower the index most along its bonds, and can halve the birefringence, though they hardly changed a carbonate's.", "The onsets rest on HSE06's gap, which is too narrow in such crystals, and leave out excitons, which lower a real edge and so take back much of that error, or reverse it. In our two tests, that gap lay 0.3 and 0.4 eV above the measured edge of absorption.", "Coordinates of k are in the reciprocal axes of the conventional cell.", "The remaining notes are on the crystal's structure and ground state.", "In a crystal of molecules, the gap in r²SCAN+rVV10 was typically 35 to 45% narrower than by G₀W₀ in our tests."], "structure": {"cell": {"a": 13.525, "b": 5.362, "c": 7.751, "beta": 98.11}, "sites": [["C", "4e", 0.0134, 0.1179, 0.0415], ["C", "4e", 0.0917, 0.1602, 0.1665], ["C", "4e", 0.1648, 0.5269, 0.7408], ["C", "4e", 0.3105, 0.5854, 0.942], ["C", "4e", 0.3589, 0.0279, 0.6089], ["H", "4e", 0.0344, 0.7747, 0.5014], ["H", "4e", 0.1048, 0.1526, 0.7173], ["H", "4e", 0.2786, 0.7655, 0.9692], ["H", "4e", 0.3055, 0.0708, 0.6971], ["H", "4e", 0.3638, 0.6111, 0.8502], ["H", "4e", 0.4169, 0.5955, 0.172], ["O", "4e", 0.1679, 0.7463, 0.7013], ["O", "4e", 0.2323, 0.0782, 0.3642], ["Cl", "4e", 0.4212, 0.1833, 0.0708]], "relaxed_in": "r²SCAN+rVV10", "starting_structure": "a measured one from the Crystallography Open Database"}, "values": {"refractive_index_at_long_wavelengths": 1.74, "electronic_permittivity": 3.05, "refractive_index_at_589_nm": 1.8, "refractive_index_at_589_nm_by_polarisation": {"at 37° from c": 1.56, "along b": 1.74, "at 45° from a": 2.11}, "birefringence_at_long_wavelengths": 0.419, "birefringence_at_589_nm": 0.551, "abbe_number": 13, "onset_of_direct_absorption_at_1_per_μm_eV": 3.52, "onset_above_band_gap_eV": 0.0, "onset_of_direct_absorption_at_10_per_μm_eV": 3.53, "direct_absorption_at_589_nm_per_μm": 0, "efficiency_of_an_ideal_solar_cell_0.5_μm_thick_by_direct_absorption_percent": 1.2}, "ground_state": {"method": "r²SCAN+rVV10", "program": "dft", "energy_above_hull_meV_per_atom": 247, "magnetic_order": "none"}, "notes_on_the_results": {"notes": ["Every transition is moved up by 0.76 eV, which makes the least direct gap 3.52 eV, as in HSE06. That is also its band gap.", "The transition across r²SCAN+rVV10's least direct gap, at the zone-boundary point k = (0.5, 0, 0), is allowed: its Kane energy 2|p|²/m is 1.57 eV, as a mean over polarisations.", "Some polarisation reaches 1 per μm at 3.52 eV, and at 3.88 eV all of them do, a spread of 0.36 eV. The first polarisation lies at 44° from c and the last at 37° from c, 81° apart.", "Up to 11 eV, the mean ε₂, smoothed by 0.1 eV, has 6 peaks, of which the lowest in energy and the most prominent are 4.4 at 3.9 eV, 0.98 at 7.5 eV, 3.0 at 8.1 eV and 2.5 at 9.2 eV.", "The mean indices, the absorption, its onsets and the efficiency are from n and k averaged over the three principal polarisations, whose permittivities are the eigenvalues of the complex tensor. The electronic permittivity is the mean of those eigenvalues in the static limit, and so needn't be the mean index squared.", "The remaining notes are on the crystal's structure and ground state.", "Its volume ends 7% smaller than in the measured structure from which it began. The calculation leaves out thermal and zero-point expansion."]}, "run_times": {"this_property": ["HSE06 single point with band energies (56 atoms, 18 k-points, bands at 6 k-points): 29 s on 16 vCPUs (AMD EPYC).", "r²SCAN+rVV10 single point with independent-particle optics (56 atoms, 36 k-points, 18-point k-mesh for the optics, 225 bands, k·p interpolation between the k-points): 33 s on 16 vCPUs (AMD EPYC).", "r²SCAN+rVV10 single point with independent-particle optics (56 atoms, 36 k-points, 1 k-point for the optics, 79 empty bands): 23 s on 16 vCPUs (AMD EPYC).", "Together these used 23 vCPU-minutes."]}}